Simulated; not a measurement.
{"formula": "KVOF3", "space_group": "C2/m", "property": "Bader charges", "method": {"name": "r²SCAN+U (U = 1 eV on V), with Bader's analysis of the density", "program": "our DFT code", "known_error": "In our tests on over 100 crystals, our DFT code's and VASP's mean charges of an element differed by 0.01 e in the median, and by about 0.3 e at most, in perchlorates, where our DFT code's match a calculation with all the electrons."}, "notes": ["A Bader charge is not an oxidation state: in a salt it's usually smaller, and in an alloy it also counts how the atoms share the space.", "Our own script averages the atoms' charges, and gives any maximum of the density on a bond between two like atoms of a non-metal or metalloid to those atoms.", "The remaining notes are on the crystal's structure and ground state.", "In our tests on five chlorides and bromides, the gap in r²SCAN with a U was up to 1.5 eV too narrow. We have tested no fluoride, whose gap may be several eV too narrow.", "r²SCAN+U can choose the wrong magnetic order, or give one to a crystal that really has none.", "A U can give moments to a compound with one d electron that really has none, as it does the metal SrVO₃, and VO₂, whose ions really pair."], "values": {"mean_charges_e": {"K": 0.91, "V": 2.23, "O": -0.87, "F": -0.76}, "mean_basin_volumes_Å3": {"K": 19.0, "V": 7.3, "O": 18.7, "F": 14.0}}, "structure": {"cell": {"a": 13.553, "b": 7.533, "c": 7.187, "beta": 104.49}, "sites": [["K", "4i", 0.11, 0, 0.2639], ["K", "4i", 0.3538, 0, 0.6419], ["V", "8j", 0.1446, 0.254, 0.817], ["O", "8j", 0.0248, 0.2882, 0.7767], ["F", "4i", 0.1401, 0, 0.8805], ["F", "4i", 0.3126, 0, 0.2283], ["F", "8j", 0.1671, 0.1977, 0.5777], ["F", "8j", 0.1895, 0.287, 0.095]], "relaxed_in": "r²SCAN+U (U = 1 eV on V)", "starting_structure": "a calculated one from the Materials Project"}, "ground_state": {"method": "r²SCAN+U", "program": "our DFT code", "energy_above_hull_meV_per_atom": 0, "magnetic_order": "antiferromagnetic"}, "run_times": {"this_property": ["Our DFT code, r²SCAN+U single point with Bader charges (24 atoms, 120 k-points, spin-polarised): 61 s on 16 vCPUs (AMD EPYC)."]}}